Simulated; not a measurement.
{"formula": "V3Fe5", "space_group": "Im-3m", "property": "orbital make-up of the electronic states", "method": {"name": "r²SCAN, with Löwdin's projections of the states", "program": "our DFT code", "known_error": "In our tests on 61 crystals, our DFT code and VASP agreed within 0.05 eV on a centre and 1 point on a share nine times in ten, but another choice of orbitals often changes a share by 10 to 60% of itself, and typically moves a centre by 0.1 eV, or by 0.3 for an early metal's d and 0.7 for a metal's p."}, "notes": ["Our DFT code projects the states on free atoms' orbitals, made orthogonal by Löwdin's method, and our own script averages over energy, so counts and shares are approximate.", "A shell's centre is the mean energy of the middle 80% of its filled states, over all its element's atoms, and its marks are the means around their 10% and 90% points. Its count includes its share of the bonds, so a formally empty shell has one too.", "Energies are from the Fermi level, and states are counted down to −12 eV, or −17 for V 3d. A shell may have gaps between its marks, so its centre is a mean and needn't be a level. Weight in a distant band can pull a mark far out, and the centre too.", "Densities of states are of both spins, and are converged to about 5%, except beside narrow peaks and in dips. Those at the Fermi level are averaged over about 0.1 eV, so beside a steep edge they take in its tail.", "The rest of the states lies in shells that aren't named, such as most elements' outer s, or in no orbital, as between the atoms. Most metals' empty p shells aren't projected on, so their neighbours' counts and shares take in part of that weight.", "The remaining notes are on the crystal's structure and ground state.", "r²SCAN puts the magnetic metals Cr, Fe and Co too low in energy beside many of their compounds, so one that has been made can seem unstable, most of all where that element is among its competing phases.", "r²SCAN can give a metal moments that are too large, or that the real one lacks, and can choose the wrong order."], "caution": "The crystal's structure or ground state is in some doubt; see the notes after the results.", "structure": {"cell": {"a": 5.799}, "sites": [["V", "6b", 0, 0.5, 0.5], ["Fe", "2a", 0, 0, 0], ["Fe", "8c", 0.25, 0.25, 0.25]], "relaxed_in": "r²SCAN", "starting_structure": "a calculated one from the Alexandria database"}, "values": {"filled_shells": {"V 3d": {"electrons_per_atom": 3.9, "centre_eV": -2.56, "lower_mark_eV": -4.5, "upper_mark_eV": -0.7}, "Fe 3d": {"electrons_per_atom": 6.8, "centre_eV": -2.93, "lower_mark_eV": -4.6, "upper_mark_eV": -1.2}}, "states_at_the_fermi_level_per_eV_per_atom": 0.67, "mean_states_per_eV_per_atom_in_ranges_from_the_fermi_level": {"−1.5 to 0 eV": 0.74, "−0.3 to 0 eV": 0.6, "0 to 0.3 eV": 1.03, "0 to 1.5 eV": 1.3}, "shares_at_the_fermi_level_percent": {"V 3d": 49, "Fe 3d": 38, "the rest": 13}, "states_at_the_fermi_level_per_eV_per_atom_of_its_element": {"V 3d": 0.88, "Fe 3d": 0.41}}, "ground_state": {"method": "r²SCAN", "program": "our DFT code", "energy_above_hull_meV_per_atom": 61, "magnetic_order": "ferrimagnetic"}, "notes_on_the_results": {"notes": ["Within 1.5 eV of the Fermi level the density of states, per eV and atom and averaged over about 0.1 eV, is highest (1.66) at +1.10 eV. Within 1.5 eV of the Fermi level it is lowest (0.40) at −0.70 eV.", "The remaining notes are on the crystal's structure and ground state.", "Another structure of this formula, one from Alexandria in space group Cmmm, lies 14 meV per atom below the crystal."]}, "run_times": {"this_property": ["Our DFT code, r²SCAN single point with density of states (8 atoms, 9×9×9 k-mesh, 16×16×16 k-mesh for the density of states, spin-polarised): 21 s on 16 vCPUs (AMD EPYC)."]}}